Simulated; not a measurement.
{"formula": "Mg2AuGa2", "space_group": "C2/m", "property": "optical response and colour of a metal", "method": {"name": "r²SCAN", "program": "dft", "known_error": "In our tests on 21 metals, its reflectance near 633 nm missed the measured one by 4 percentage points in the median, but by 19 to 28 in copper, TiN and AuAl₂, and in an earlier test by 38 in VN."}, "notes": ["The spectrum is that of independent particles, without local fields or spin–orbit coupling. The free electrons' damping isn't calculated, but taken as 0.1 eV. The transitions between bands are smeared by 0.1 eV, and their lifetimes, which would smooth peaks and dips, are left out.", "A reflectance is a flat surface's at normal incidence, and the colour is that of its mirror reflection in daylight. They and ε are means over polarisations. The film is free-standing and has that mean ε, and the sunlight is AM1.5G. The sphere is far smaller than the wavelength, and a value for a range is a mean over photon energy. The dip is the lowest clear local minimum from 390 to 750 nm, and its place is only rough.", "r²SCAN puts the filled d bands of Au too high, so any transitions from them begin too low, in a true metal by some tenths of an eV.", "The lowest plasmon is taken as the first energy at which ε₁ rises through zero with an ε₂ under 2, or under 5 if that zero is sharp. The strongest peak of energy loss can lie far higher. Over 8 eV ε₁ often grazes zero, so the plasmon can be many eV wide, and another zero could have counted. Its energy hasn't been tested against measurement."], "caution": "The crystal's structure or ground state is in some doubt; see the notes after the results.", "values": {"unscreened_plasma_energy_of_free_electrons_eV": 6.1, "least_unscreened_plasma_energy_over_polarisations_eV": 4.48, "polarisation_of_plasmon_and_onset": "in the direction in which the crystal conducts best", "lowest_plasmon_eV": 12.66, "interband_onset_eV": null, "reflectance_percent": {"450 nm": 68, "550 nm": 66, "633 nm": 64, "650 nm": 64}, "permittivity_at_633_nm": {"ε1": -5.5, "ε2": 23}, "dip_in_reflectance": {"wavelength_nm": 630, "reflectance_percent": 64}, "interband_ε2": {"0.5 eV": 83, "0.75 eV": 52, "1 eV": 32, "1.25 eV": 28, "1.5 eV": 26, "2 eV": 23, "3 eV": 14, "5 eV": 3.5}, "plasmonic_quality_−ε1/ε2_at_633_nm": 0.24, "colour_CIELAB": {"L*": 85, "a*": -1, "b*": -2, "C*": 2}, "sunlight_absorbed_by_an_opaque_piece_percent": 29, "daylight_through_a_10_nm_film_percent": 17, "width_of_hyperbolic_range_eV": 0.0, "absorption_of_a_small_sphere_in_water_um2_per_um3": {"400 to 700 nm": 12, "700 to 1350 nm": 3.8}, "mean_interband_ε2_from_800_to_2500_nm": 41}, "structure": {"cell": {"a": 9.761, "b": 4.003, "c": 10.515, "beta": 112.38}, "sites": [["Mg", "4i", 0.0158, 0, 0.1948], ["Mg", "4i", 0.1852, 0, 0.6119], ["Au", "4i", 0.2961, 0, 0.1822], ["Ga", "4i", 0.3579, 0, 0.9545], ["Ga", "4i", 0.4592, 0, 0.5997]], "relaxed_in": "r²SCAN", "starting_structure": "a calculated one from the Alexandria database"}, "ground_state": {"method": "r²SCAN", "program": "dft", "energy_above_hull_meV_per_atom": 26, "magnetic_order": "none"}, "notes_on_the_results": {"notes": ["The free electrons' plasma energy is 6.10 eV (6.9 along b, 6.6 at 37° from c and 4.5 at 15° from a). The plasmon is given for light polarised in the direction in which the crystal conducts best. With the transitions between bands, the lowest plasmon lies at 12.66 eV, where that polarisation's ε₁ rises through zero and ε₂, with the free electrons' part, is 0.68.", "For light polarised in the direction in which the crystal conducts best, the ε₂ of the transitions between bands is already over 1 at 0.3 eV, the lowest energy that is looked at, so no onset is given. A clear window, in which it stays under 1 just above the plasmon, is looked for only where the plasmon lies under 5 eV.", "At 633 nm, by axis, ε is −14 + 20i at 10° from c, −11 + 18i along b and 8.1 + 31i at 12° from a. Depending on the polarisation, the reflectance runs from 57 to 69%, a contrast of 12 points.", "The absorption of a small sphere of it in water has no strong, clear peak between 0.5 and 5 eV, but rises to 128 μm² per μm³ by 5 eV. The sphere's plasmon needs ε₁ near −3.5 and a small ε₂.", "From 1.39 eV to 2.21 eV, ε₁ is negative for one polarisation and positive for another. But to count as hyperbolic it has to be larger in size than ε₂ in both, and no such range is 0.05 eV wide. Within that stretch it comes nearest at 1.88 eV, where ε is −15 + 20i at 10° from c and 8.1 + 27i at 12° from a.", "The remaining notes are on the crystal's structure and ground state.", "Started from a learned potential's guess instead, DFT relaxes the crystal into another form, with space group C2/m and 18.56 Å³ per atom, which is 5 meV per atom lower."]}, "run_times": {"this_property": ["r²SCAN single point with independent-particle optics (10 atoms, 384 k-points, 192-point k-mesh for the optics, 124 bands, k·p interpolation between the k-points): 46 s on 16 vCPUs (AMD EPYC)."]}}